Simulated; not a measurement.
{"material": "amorphous Ti₀.₉Ta₀.₁O₂.₀₅ on 3C-SiC", "family": "amorphous insulators on silicon, germanium and other cubic channels", "design": {"channel": "3C-SiC", "host": "Ti", "guest": "Ta", "share": 0.1, "nitrogen": 0}, "what": "one cell of amorphous Ti₀.₉Ta₀.₁O₂.₀₅", "formula": "Ta4Ti31O72", "method": "Quenched from the melt with the learned potential PET-MAD, which also gave the vibrations, and relaxed with its cell in r²SCAN (our DFT code). The gap with vibrations is from one snapshot, so its difference from the gap at rest is noisy. A gap is at Γ. It passes over one filled level for every 20 anions, and up to as many empty ones that are spread over fewer than ten atoms. The number of empty levels that are passed over is 2 in r²SCAN, 2 in HSE06, and in dielectric-dependent PBE0 2 at rest and 3 in the snapshot. So those four gaps may not all end on the same level. With 2 empty levels passed over in each, and the same filled ones, the gaps would be 3.67, 4.87, 5.54 and 5.33 eV. Our DFT code is version 0.2.0, and VASP is version 6.6.1, in our patched build r10. PET-MAD gives forces in two ways, as the gradient of its energy and by a quicker direct prediction, which needn't agree with it. This cell was quenched with the gradient, and the glasses in the method's own check against measurements with the direct forces. The optical permittivity is from r²SCAN in VASP.", "check_against_measurements": {"summary": "This method failed its check, against internal photoemission from one group on 12 channels and photoemission from seven groups on silicon. Between channels, a change in the insulator's conduction edge over the channel's valence edge was 0.68 eV off (root mean square), where 0.5 was allowed and predicting no change gives 0.70. A change of insulator was 0.69 eV off for electrons, against 0.64, and 0.87 for holes, against 0.92. Without silica, both were about twice as far off as predicting no change. Against internal photoemission, the conduction edges of insulators other than silica lay 0.5 eV too low on silicon, on average, and 0.5 eV too high on germanium. Barriers for holes were 0.7 eV too high on average, and Al₂O₃'s and HfO₂'s on silicon 0.9 to 2.3 eV too high. Nine of the alloy channels weren't compared, SiGe among them. The channel's gap, which the barrier for electrons subtracts, is unchecked, as are the density, the permittivity and the bonds.", "properties": {}}, "caveats": ["By our own rule, a cell is partly crystallised if its cations' strongest Bragg peak is over half a perfect crystal's. Glassy ones have 0.15 to 0.4 of it, and some lie between.", "The hybrid's gaps of these glasses can miss those of real films by about 2 eV either way. Silica's is 9.9 eV against a measured 8.9 (Afanas'ev and Stesmans, 2000)."], "quench_ps": 14.4, "partly_crystallised": false, "density_g_cm3": 3.523, "optical_permittivity_zz": 4.166, "gap_ev": {"r2scan": 3.671, "hse06": 4.87, "dielectric_dependent_pbe0": 5.541, "dielectric_dependent_pbe0_with_vibrations": 5.346}, "cations": {"Ta": {"anions_around": 5.75, "median_bond_angstrom": 1.985}, "Ti": {"anions_around": 4.774, "median_bond_angstrom": 1.854}}, "largest_force_left_ev_angstrom": 0.028, "structure_from_learned_potential": {"lattice_angstrom": [[11.643, 0.0, 0.0], [0.0, 11.643, 0.0], [0.0, 0.0, 11.643]], "sites_fractional": [["O", 0.2781, 0.4208, 0.0919], ["O", 0.7255, 0.5431, 0.1146], ["O", 0.4333, 0.9779, 0.2709], ["O", 0.9523, 0.1699, 0.7687], ["O", 0.8766, 0.7116, 0.5931], ["O", 0.6066, 0.5026, 0.8902], ["Ti", 0.9421, 0.9522, 0.0758], ["Ti", 0.8575, 0.5682, 0.6779], ["Ti", 0.7089, 0.8109, 0.8071], ["Ti", 0.1223, 0.1266, 0.2082], ["Ti", 0.3409, 0.3809, 0.6067], ["Ti", 0.0186, 0.6818, 0.0544], ["Ti", 0.1854, 0.171, 0.4561], ["O", 0.8603, 0.6801, 0.0438], ["O", 0.0007, 0.0239, 0.202], ["O", 0.281, 0.1705, 0.9076], ["Ti", 0.4399, 0.2243, 0.8233], ["O", 0.7551, 0.2305, 0.8689], ["O", 0.8144, 0.1078, 0.3065], ["Ti", 0.3124, 0.4509, 0.2384], ["O", 0.9976, 0.5302, 0.7167], ["O", 0.161, 0.2184, 0.0848], ["Ti", 0.5056, 0.7873, 0.577], ["Ta", 0.8319, 0.4044, 0.1004], ["O", 0.5838, 0.7943, 0.7144], ["O", 0.2564, 0.0656, 0.5606], ["O", 0.3949, 0.6801, 0.5541], ["O", 0.0608, 0.9116, 0.6262], ["O", 0.785, 0.5389, 0.5156], ["O", 0.7696, 0.4349, 0.7104], ["Ti", 0.5113, 0.2899, 0.4027], ["Ti", 0.9105, 0.8834, 0.6053], ["O", 0.7967, 0.6643, 0.3091], ["Ti", 0.2344, 0.3143, 0.9841], ["O", 0.471, 0.1413, 0.4749], ["O", 0.5141, 0.1334, 0.9368], ["O", 0.1904, 0.7329, 0.6983], ["O", 0.6764, 0.9577, 0.8547], ["Ti", 0.5322, 0.0032, 0.8634], ["O", 0.4491, 0.6308, 0.9827], ["O", 0.6051, 0.7524, 0.1679], ["O", 0.0946, 0.6733, 0.1909], ["O", 0.221, 0.0748, 0.318], ["Ti", 0.1284, 0.5188, 0.8173], ["O", 0.8542, 0.0321, 0.5819], ["O", 0.6339, 0.734, 0.4972], ["O", 0.1646, 0.6518, 0.4569], ["O", 0.0286, 0.8354, 0.023], ["Ta", 0.428, 0.5071, 0.8652], ["O", 0.0662, 0.6034, 0.9317], ["O", 0.8284, 0.0355, 0.003], ["Ta", 0.4922, 0.7661, 0.049], ["O", 0.0832, 0.2454, 0.3083], ["O", 0.9726, 0.4441, 0.4278], ["Ti", 0.5388, 0.0251, 0.3657], ["O", 0.6552, 0.738, 0.9523], ["O", 0.6686, 0.3368, 0.3884], ["O", 0.2765, 0.5607, 0.8568], ["O", 0.8416, 0.8646, 0.7434], ["O", 0.3573, 0.8885, 0.6466], ["O", 0.8116, 0.4468, 0.9399], ["Ti", 0.726, 0.2324, 0.2695], ["O", 0.9715, 0.4707, 0.1547], ["O", 0.2292, 0.8241, 0.3179], ["O", 0.1342, 0.3775, 0.8827], ["O", 0.3633, 0.8093, 0.1331], ["O", 0.9228, 0.2751, 0.031], ["Ti", 0.9221, 0.1658, 0.6131], ["Ti", 0.4046, 0.0378, 0.5891], ["Ti", 0.2034, 0.8884, 0.6948], ["Ti", 0.8199, 0.3981, 0.447], ["O", 0.4193, 0.3472, 0.2916], ["O", 0.1688, 0.4706, 0.3002], ["Ti", 0.2459, 0.6385, 0.5861], ["Ti", 0.0272, 0.3983, 0.2939], ["O", 0.4369, 0.4936, 0.7113], ["Ti", 0.2015, 0.6681, 0.3046], ["O", 0.3403, 0.6017, 0.2621], ["Ti", 0.8156, 0.9511, 0.3166], ["O", 0.3406, 0.2644, 0.7014], ["O", 0.3918, 0.3571, 0.9175], ["O", 0.2091, 0.948, 0.8382], ["Ti", 0.1905, 0.0504, 0.9554], ["O", 0.2576, 0.3, 0.4874], ["O", 0.4676, 0.8871, 0.9452], ["Ti", 0.6959, 0.3703, 0.8236], ["O", 0.713, 0.2909, 0.1258], ["O", 0.7886, 0.6481, 0.804], ["O", 0.4717, 0.3805, 0.5183], ["O", 0.8401, 0.2842, 0.546], ["O", 0.5037, 0.9326, 0.5025], ["O", 0.8579, 0.8555, 0.4395], ["O", 0.0523, 0.1678, 0.5325], ["Ti", 0.2965, 0.9225, 0.2234], ["O", 0.5621, 0.3027, 0.774], ["O", 0.2231, 0.4929, 0.6406], ["O", 0.221, 0.0023, 0.1042], ["Ti", 0.7551, 0.706, 0.1698], ["Ti", 0.7791, 0.6984, 0.4636], ["Ta", 0.8904, 0.1625, 0.9216], ["O", 0.8348, 0.8652, 0.1786], ["O", 0.8518, 0.3485, 0.2814], ["O", 0.6661, 0.9377, 0.3329], ["O", 0.5841, 0.1623, 0.2935], ["O", 0.4648, 0.0747, 0.7328], ["O", 0.0345, 0.0634, 0.965], ["Ti", 0.7303, 0.5931, 0.9454]]}, "structure_after_r2scan": {"lattice_angstrom": [[11.55, -0.092, -0.408], [-0.092, 11.577, 0.157], [-0.408, 0.157, 11.861]], "sites_fractional": [["O", 0.275, 0.4551, 0.0957], ["O", 0.7464, 0.5395, 0.1123], ["O", 0.4291, 0.9735, 0.2704], ["O", 0.9438, 0.1681, 0.7731], ["O", 0.8699, 0.7161, 0.6042], ["O", 0.6124, 0.5122, 0.887], ["Ti", 0.9402, 0.9523, 0.0841], ["Ti", 0.8532, 0.5671, 0.6832], ["Ti", 0.7062, 0.8172, 0.801], ["Ti", 0.1345, 0.1301, 0.2207], ["Ti", 0.3509, 0.3873, 0.608], ["Ti", 0.0249, 0.6971, 0.0507], ["Ti", 0.18, 0.1641, 0.4649], ["O", 0.8656, 0.6932, 0.039], ["O", 0.0039, 0.0348, 0.1979], ["O", 0.2449, 0.1873, 0.9131], ["Ti", 0.4041, 0.2201, 0.8436], ["O", 0.7428, 0.2267, 0.8614], ["O", 0.8165, 0.1067, 0.3084], ["Ti", 0.3128, 0.4634, 0.2434], ["O", 0.9968, 0.5251, 0.7222], ["O", 0.1861, 0.2429, 0.1252], ["Ti", 0.5304, 0.779, 0.5527], ["Ta", 0.8355, 0.3914, 0.1038], ["O", 0.6091, 0.7624, 0.689], ["O", 0.2533, 0.0356, 0.5689], ["O", 0.3977, 0.6987, 0.5299], ["O", 0.0552, 0.9157, 0.6378], ["O", 0.7963, 0.5378, 0.5186], ["O", 0.7532, 0.4397, 0.714], ["Ti", 0.5154, 0.2921, 0.4101], ["Ti", 0.9044, 0.887, 0.6131], ["O", 0.8122, 0.6588, 0.3117], ["Ti", 0.2281, 0.3323, 0.007], ["O", 0.4722, 0.1381, 0.4689], ["O", 0.4473, 0.0858, 0.9218], ["O", 0.2166, 0.7526, 0.6798], ["O", 0.6352, 0.955, 0.8164], ["Ti", 0.4824, 0.9771, 0.8213], ["O", 0.446, 0.6021, 0.9731], ["O", 0.6166, 0.7365, 0.1521], ["O", 0.0782, 0.6608, 0.1916], ["O", 0.224, 0.0782, 0.3368], ["Ti", 0.1173, 0.5165, 0.8406], ["O", 0.8476, 0.0345, 0.5782], ["O", 0.6396, 0.7255, 0.4648], ["O", 0.1577, 0.6801, 0.4486], ["O", 0.0456, 0.852, 0.0381], ["Ta", 0.4377, 0.4792, 0.8569], ["O", 0.0834, 0.629, 0.9341], ["O", 0.8241, 0.0188, 0.9878], ["Ta", 0.4995, 0.742, 0.0237], ["O", 0.0808, 0.2373, 0.3271], ["O", 0.9806, 0.4464, 0.4292], ["Ti", 0.5364, 0.0248, 0.367], ["O", 0.6554, 0.7357, 0.9392], ["O", 0.6727, 0.3393, 0.3885], ["O", 0.2715, 0.5229, 0.8367], ["O", 0.8401, 0.8749, 0.7509], ["O", 0.3942, 0.912, 0.69], ["O", 0.8099, 0.4403, 0.9423], ["Ti", 0.7235, 0.2326, 0.275], ["O", 0.9828, 0.4464, 0.1571], ["O", 0.2233, 0.8255, 0.2803], ["O", 0.1014, 0.3846, 0.9215], ["O", 0.3796, 0.7976, 0.1092], ["O", 0.9106, 0.2605, 0.0342], ["Ti", 0.9238, 0.1652, 0.6186], ["Ti", 0.4126, 0.0434, 0.5884], ["Ti", 0.2127, 0.9086, 0.6865], ["Ti", 0.8279, 0.4012, 0.4469], ["O", 0.4218, 0.3595, 0.3009], ["O", 0.1743, 0.4706, 0.3098], ["Ti", 0.2543, 0.6524, 0.5709], ["Ti", 0.0331, 0.3912, 0.304], ["O", 0.4402, 0.5046, 0.7046], ["Ti", 0.1948, 0.6702, 0.3032], ["O", 0.3381, 0.6135, 0.274], ["Ti", 0.8111, 0.9498, 0.3184], ["O", 0.3169, 0.2974, 0.7267], ["O", 0.3836, 0.3461, 0.9497], ["O", 0.2122, 0.9581, 0.8302], ["Ti", 0.1844, 0.0494, 0.9506], ["O", 0.2729, 0.2777, 0.4986], ["O", 0.4561, 0.8464, 0.9092], ["Ti", 0.6895, 0.3737, 0.8303], ["O", 0.7078, 0.2851, 0.13], ["O", 0.8028, 0.6481, 0.8096], ["O", 0.4869, 0.3671, 0.5328], ["O", 0.8471, 0.2897, 0.551], ["O", 0.5104, 0.9331, 0.5081], ["O", 0.8613, 0.8554, 0.4433], ["O", 0.0581, 0.1667, 0.5538], ["Ti", 0.3114, 0.9042, 0.1895], ["O", 0.5309, 0.3259, 0.8213], ["O", 0.2403, 0.4978, 0.5842], ["O", 0.2304, 0.0155, 0.1027], ["Ti", 0.7668, 0.6983, 0.1694], ["Ti", 0.7902, 0.6966, 0.4592], ["Ta", 0.8811, 0.1557, 0.9184], ["O", 0.8382, 0.8663, 0.1853], ["O", 0.8522, 0.348, 0.2856], ["O", 0.6616, 0.9364, 0.3329], ["O", 0.5808, 0.1639, 0.2985], ["O", 0.4597, 0.1193, 0.7139], ["O", 0.0337, 0.0723, 0.9712], ["Ti", 0.7452, 0.596, 0.9418]]}, "run_times": ["r²SCAN and HSE06 on the channel's crystal in our DFT code (8 atoms): 9 s on 16 vCPUs (AMD EPYC).", "melt and quench of the insulator on the channel with PET-MAD, 10 runs (223 atoms): 997 to 1,566 s each on 16 vCPUs (AMD EPYC).", "r²SCAN relaxation of the stack in our DFT code, 10 runs (223 atoms): 103 to 245 s each on 16 vCPUs (AMD EPYC, Intel Xeon).", "melt, quench and vibrations of the glass with PET-MAD, on its energy's gradient, 6 runs (107 atoms): 3,656 to 4,447 s each on 4 vCPUs (AMD EPYC).", "r²SCAN relaxation of the glass in our DFT code, 6 runs (107 atoms): 217 to 1,549 s each on 16 vCPUs (AMD EPYC, Intel Xeon).", "levels of the glass in our DFT code, once with HSE06 and twice with dielectric-dependent PBE0, 6 runs (107 atoms): 373 to 1,463 s each on 16 vCPUs (AMD EPYC, Intel Xeon)."]}